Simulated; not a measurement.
{"formula": "Ge(TeO3)2", "space_group": "P2_1/c", "property": "point defect", "of": {"defect": "Ge on Te's site"}, "method": {"name": "HSE06 supercell at one k-point, with the atoms held where r²SCAN left them after a search in PBEsol, and corrected for its size", "program": "VASP 6.6.1, with our DFT code for the band gap and the permittivities, and pydefect 0.10.1 for the correction", "known_error": "This sort of defect wasn't checked systematically, but donors' levels deeper than 0.1 eV were 0.3 eV from measured ones on average, and anion vacancies' 0.5 eV."}, "notes": ["Charges from 0 to −2 were calculated, in a supercell of 72 atoms whose images lie 10.5 Å apart. There, at one mean-value k-point, away from Γ, VASP relaxed eight defect structures with PBEsol, and then, with r²SCAN, the best at each charge that the defect held. A relaxation stops, often at its first step in the second functional, once it is predicted to gain under 4 meV more in the first or 8 meV in the second, and that gain is counted. One that runs out of steps may have up to 50 meV left. The size correction (after Kumagai and Oba) uses a static permittivity of 7.6 to 9.2 by axis.", "Only the nearest neighbours are listed, so longer bonds may be left out.", "The remaining notes are on the crystal's structure and ground state.", "The gap in r²SCAN is typically 20 to 30% too narrow, by our tests."], "caution": "Some of these results are doubtful; see the notes after them.", "values": {"host_band_gap_eV": 5.38, "stable_charges": [0, -1, -2], "further_charges_may_be_stable": true, "transition_levels": [{"charges": "0/-1", "above_valence_band_eV": 3.19, "below_conduction_band_eV": 2.19}, {"charges": "-1/-2", "above_valence_band_eV": 4.06, "below_conduction_band_eV": 1.32}]}, "structure": {"cell": {"a": 5.249, "b": 7.129, "c": 8.955, "beta": 124.51}, "sites": [["Ge", "2a", 0, 0, 0], ["Te", "4e", 0.3, 0.1565, 0.7804], ["O", "4e", 0.1867, 0.0877, 0.2383], ["O", "4e", 0.2742, 0.7076, 0.588], ["O", "4e", 0.2882, 0.1477, 0.9887]], "relaxed_in": "r²SCAN", "starting_structure": "a measured one from the Crystallography Open Database"}, "ground_state": {"method": "r²SCAN", "program": "our DFT code", "energy_above_hull_meV_per_atom": 0, "magnetic_order": "none"}, "notes_on_the_results": {"notes": ["VASP then ran HSE06 on three of the defect's structures and on the perfect cell, with the atoms held. Those are the states that were stable in r²SCAN or might become so, and the hybrid hasn't tested any other charge. The valence-band top is the perfect cell's highest level, moved by r²SCAN's step from its k-point to the true top, and the gap of 5.4 eV is HSE06's by our DFT code. These values leave out spin–orbit coupling, which narrows the ground state's gap by 0.09 eV.", "As the Fermi level rises through the gap, the defect's charge goes from 0 to −1, then −2. (0/−1) lies 3.19 eV above the valence-band top and 2.19 eV below the conduction-band bottom. (−1/−2) lies 4.06 eV above the valence-band top and 1.32 eV below the conduction-band bottom. No positive state was found to be stable in the gap.", "Counting from the valence-band top, the study from r²SCAN's energies, in the same gap, has (0/−1) at 3.02 eV; (−1/−2) at 3.99 eV.", "At a charge of −2, it has 3 O at 1.91 to 2.02 Å, where Te had 3 O at 1.89 Å. At a charge of −1, with one unpaired electron and 49% of the atoms' spin on one Ge, it has 3 O at 1.80 to 1.83 Å, where Te had 3 O at 1.89 Å, and lies 0.4 Å off the site. At a charge of 0, it has 3 O at 1.71 Å, where Te had 3 O at 1.89 Å, and lies 0.9 Å off the site.", "No run was made at a positive charge, since the search stops where PBEsol shows no level of the defect's own for more holes, so such a state isn't ruled out.", "HSE06 often makes so wide a gap too narrow, by a few tenths of an eV or, in the widest, by over 2 eV, so levels may lie further from one edge or both than is given, and one just inside the true gap may be missed."]}, "run_times": {"this_property": ["Our DFT code, r²SCAN single point (18 atoms, 36 k-points): 9 s on 4 vCPUs (AMD EPYC).", "Our DFT code, HSE06 single point with band energies (18 atoms, 24 k-points, bands at 4 k-points): 73 s on 16 vCPUs (AMD EPYC).", "Our DFT code, r²SCAN single point with band energies (18 atoms, 64 k-points, bands at 4 k-points): 19 s on 4 vCPUs (AMD EPYC).", "Our DFT code, r²SCAN DFPT Γ-point phonons, permittivity and Born charges with their ground state (18 atoms, 36 k-points, further k-points of its own for the field's response): 38 s on 16 vCPUs (AMD EPYC).", "pydefect, finite-size charge corrections, 9 runs: 2 to 3 s each on 4 vCPUs, summing to 20 s.", "Its runs, timed or not, include those on the perfect crystal, and the semilocal search for the defect's structures."]}}